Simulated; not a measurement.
{"formula": "PdPt3In4", "space_group": "R3", "property": "electric field gradients and quadrupole couplings", "method": {"name": "r²SCAN", "program": "our DFT code", "known_error": "These runs use's own PAW data, which differ from the ground state's."}, "notes": ["The gradients are for atoms at rest. Vzz is the tensor's principal value of largest size. A coupling is the size of eQVzz/h, for the isotope's tabulated quadrupole moment Q (Stone, IAEA, INDC(NDS)-0833, 2021). A site's number counts its element's sites in the structure's order.", "Spin–orbit coupling is left out, which can move the gradients at and beside Pt and In. In our tests it moved some heavy elements' by next to nothing, and Bi's in Bi₂Se₃ by over half.", "At Pd, In1 and In2, a coarser mesh of k-points may change the gradient by up to a quarter, or by 0.04 × 10²¹ V/m² where it is small.", "We haven't compared a gradient at Pt with measurement, so the known error doesn't cover it."], "caution": "Some of these results are doubtful; see the notes after them.", "structure": {"cell": {"a": 7.4, "c": 9.077}, "sites": [["Pd", "3a", 0, 0, 0], ["Pt", "9b", 0.0327, 0.7622, 0.4676], ["In", "3a", 0, 0, 0.6917], ["In", "9b", 0.1036, 0.3944, 0.9048]], "relaxed_in": "r²SCAN", "starting_structure": "a calculated one from the Open Quantum Materials Database"}, "values": {"sites": {"Pd": {"Vzz_1e21_V_per_m2": 0.92, "asymmetry": 0.0, "isotope": "105Pd", "quadrupole_coupling_size_MHz": 14.7, "highest_NQR_line_MHz": 4.41}, "Pt": {"Vzz_1e21_V_per_m2": -1.51, "asymmetry": 0.81, "Vzz_axis": "at 77° to its shortest bond (to In)"}, "In1": {"Vzz_1e21_V_per_m2": -5.96, "asymmetry": 0.0, "isotope": "115In", "quadrupole_coupling_size_MHz": 111, "highest_NQR_line_MHz": 18.6}, "In2": {"Vzz_1e21_V_per_m2": -8.89, "asymmetry": 0.42, "isotope": "115In", "quadrupole_coupling_size_MHz": 166, "highest_NQR_line_MHz": 27.2}}}, "ground_state": {"method": "r²SCAN", "program": "our DFT code", "energy_above_hull_meV_per_atom": 67, "magnetic_order": "none"}, "notes_on_the_results": {"notes": ["At Pt, a coarser mesh of k-points changes the gradient by 5%.", "By Löwdin's projections in our DFT code, Pt's d orbitals hold 9.13 electrons, and dxy + dx²−y² − (dxz + dyz)/2 − dz² is −0.01, with z along the axis of Vzz. These counts move charge from anions to cations, so they compare only between sites with like neighbours, and to about 0.03 electron. A positive imbalance makes Vzz more positive, but uneven p orbitals, which aren't counted, often outweigh it.", "The gradient at Pd and Pt is what is left of large parts that cancel. In our repeats of gradients over 0.3 × 10²¹ V/m² that passed our other checks, our DFT code's and VASP's sizes differed by over a quarter at 3 of 36 sites of Pd.", "Where the asymmetry is near 1, Vzz's sign and axis say little."]}, "run_times": {"this_property": ["Our DFT code, r²SCAN single point with electric field gradients (8 atoms, 2,662 k-points): 4.0 min on 4 vCPUs (Intel Xeon).", "Our DFT code, r²SCAN single point with electric field gradients on a coarser k-mesh as a check (8 atoms, 1,372 k-points): 2.3 min on 4 vCPUs (Intel Xeon).", "Our DFT code, r²SCAN single point (8 atoms, 686 k-points): 47 s on 4 vCPUs (AMD EPYC).", "Together these used 28 vCPU-minutes."]}}